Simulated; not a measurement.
{"formula": "TiNb5Ir2", "space_group": "P-4m2", "property": "surface energy and work function", "of": {"face": "(0 0 1)", "terminations": ["Ti, with Nb2Ir at 1.27 Å beneath it as cut", "Nb2Ir, with Nb at 1.29 Å beneath it as cut"]}, "method": {"name": "r²SCAN on a slab", "program": "dft", "known_error": "In our r²SCAN tests, work functions were 0.2 eV too low on average and up to 0.7 (37 faces of 16 crystals), and five elements' mean surface energies within 21% of measurement; compounds' are untested."}, "notes": ["The surface stress is rough: in our test on one face of a metal, it went from 0.8 to 1.9 N/m with the mesh and the thickness.", "The cut breaks 19.0 Ti–Nb (2.55 to 3.13 Å), 15.2 Nb–Ir (2.84 Å), 15.2 Nb–Nb (3.10 Å) and 7.6 Ti–Ir (2.87 Å) bonds per nm², for the two new faces together.", "The slab's two sides differ, so its energy and stress are their means, and any pair of numbers is in the order of the terminations.", "The slab is bare and stoichiometric. A learned potential (PET-OMat) chose its cut and starting positions, from which r²SCAN relaxed it, with its middle held. A reconstruction may have been missed, and no other thickness was tried.", "The values leave out spin–orbit coupling."], "structure": {"cell": {"a": 5.129, "c": 5.108}, "sites": [["Ti", "1a", 0, 0, 0], ["Nb", "1d", 0, 0, 0.5], ["Nb", "4k", 0.2494, 0.5, 0.2464], ["Ir", "2g", 0, 0.5, 0.7494]], "relaxed_in": "r²SCAN", "starting_structure": "a calculated one from the Open Quantum Materials Database", "slab": {"atoms": 24, "thickness_A": 15.3, "surface_cell": {"a": 5.13, "b": 5.13, "gamma": 90.0}}}, "values": {"mean_surface_energy_J_per_m2": 2.67, "work_function_eV": [3.64, 4.36], "mean_tensile_surface_stress_averaged_over_directions_N_per_m": 3.0, "outer_atoms_move_out_from_slab_middle_A": [{"Ti": -0.13}, {"Nb": -0.1, "Ir": -0.2}]}, "ground_state": {"method": "r²SCAN", "program": "dft", "energy_above_hull_meV_per_atom": 0, "magnetic_order": "none"}, "notes_on_the_results": {"notes": ["Another cut of this face gives 2.71 J/m²."]}, "run_times": {"this_property": ["The learned potential PET-OMat, first guess at the structure, which DFT may not use (8 atoms): 11 s on 4 vCPUs (AMD EPYC).", "The learned potential PET-OMat, screening and relaxations of candidate slabs, 3 runs (at most 112 atoms): from 40 s (1 face) to 2.3 min (12 faces) on 16 vCPUs, summing to 3.7 min.", "r²SCAN relaxation in a fixed cell, 6 runs (cell with vacuum): from 43 s (48 atoms, 25 k-points, 6 steps) to 4.6 min (48 atoms, 24 k-points, 7 steps) on 16 vCPUs, summing to 12 min.", "r²SCAN single point, 8 runs: from 35 s (16 atoms, 832 k-points) to 2.6 min (24 atoms, 88 k-points, cell with vacuum) on 16 vCPUs, summing to 12 min.", "r²SCAN single point, 3 runs (8 atoms): from 37 s (1,573 k-points) to 60 s (1,584 k-points) on 4 vCPUs, summing to 2.6 min.", "Together these used 7.7 vCPU-hours.", "These runs were for 6 cuts of its faces together."]}}